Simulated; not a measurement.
{"formula": "CoAl", "space_group": "Pm-3m", "property": "the elastic constants, and the bulk, shear and Young's moduli", "method": {"name": "small strains, starting from the crystal as relaxed in r²SCAN+rVV10", "program": "our DFT code", "run_in": "r²SCAN+rVV10", "as_run": ["Our DFT code strained the relaxed crystal, in r²SCAN+rVV10."], "in_general": "The cell is strained slightly along each independent direction, its atoms are relaxed, and the elastic constants are read from the stresses, in the ground state's own method and magnetic order. The moduli are Hill's means for a dense polycrystal at 0 K. They say how a perfect crystal gives at first, and nothing of when it yields or breaks. Our DFT code, VASP or ABINIT gives the forces and stresses, and our own scripts fit the constants to them. Outside our DFT code they also relax the atoms, and they correct VASP's stress for its cutoff."}, "notes": ["Our DFT code strained the relaxed crystal, in r²SCAN+rVV10."], "structure": {"cell": {"a": 2.828}, "sites": [["Co", "1a", 0, 0, 0], ["Al", "1b", 0.5, 0.5, 0.5]], "relaxed_in": "r²SCAN+rVV10", "starting_structure": "a calculated one from the Open Quantum Materials Database"}, "values": {"bulk_modulus_in_GPa": 181, "shear_modulus_in_GPa": 140, "Young's_modulus_in_GPa": 334}, "notes_on_the_results": {"notes": ["Elastic constants in GPa (atoms relaxed under strains of about 2%, averaged over magnetic domains): C₁₁ = 330, C₁₂ = 107, C₄₄ = 162.", "A polycrystal, by Hill's mean: bulk modulus 181 GPa, shear modulus 140 GPa, Young's modulus 334 GPa, Poisson's ratio 0.19."]}, "run_times": {"this_calculation": ["Our DFT code, r²SCAN+rVV10 relaxation in a fixed cell for the elastic constants, 5 runs (4 atoms, 9,386 k-points, spin-polarised, 1 step): 26 to 64 s each on 16 vCPUs, summing to 3.4 min."]}}